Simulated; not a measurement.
{"property": "core-level binding energies and their shifts (XPS)", "surface": "hydroxylated monoclinic ZrO₂(-111), with 4.5 bridging OH per nm²", "species": "SiH2Cl2 (dichlorosilane), adsorbed whole. Its Si is bonded to 2 O of the surface; 1 of its Cl is bonded to 1 Zr of the surface; 1 of its H is bonded to 1 Zr of the surface. It accepts 1 hydrogen bond. Within the slab 1 Zr–O bond opened.", "structure_from": "r²SCAN+rVV10 in our DFT code relaxed it, after a search with a learned potential. It's the lowest structure found in which the adsorbate stays whole, but the search also met a lower product of a reaction. In that functional it lies at -1.85 eV from the clean slab and the free adsorbate.", "series": ["Core levels after adsorption of the chlorosilanes on hydroxylated monoclinic ZrO₂(-111), with 4.5 bridging OH per nm², changing the number of Cl", "Core levels after adsorption of the disubstituted silanes, SiH2X2, on hydroxylated monoclinic ZrO₂(-111), with 4.5 bridging OH per nm², changing the group X", "Core levels after adsorption of SiH2Cl2 on hydroxylated crystalline oxides, changing the oxide", "Core levels after adsorption of SiH2Cl2 on monoclinic ZrO₂(-111), changing how the surface is ended"], "slab": "The slab was cut from the bulk crystal, with 3 trilayers, of which the lowest is held. Water was split on it, at places that were sought with the learned potential PET-MAD and ranked in r²SCAN+rVV10. Its back has the same ending, which is held too. Here its cell has 14 H, 78 O, 36 Zr, Si and 2 Cl in all, on 1.33 nm², which makes 0.75 of the added species per nm². Every OH bridges two Zr, whereas half of those on the like face of HfO₂ are terminal, so the two differ in their sites as well as their cation.", "definition": "A binding energy is the energy that takes one electron out of that atom's core shell, with the other electrons relaxed and the nuclei held, as in the main line of an X-ray photoelectron spectrum (XPS). It counts from the clean face's vacuum level, with the substrate's own lines held where they are on the clean face, as spectra are aligned in practice. A measured spectrum counts from the sample's Fermi level, and so lies several eV lower, so it's the distances between the lines here, the substrate's included, that compare with one. A shift is this line less the other, so that a positive one is a higher binding energy. Its initial-state part is the change in the depth of the shell's Kohn–Sham level without a hole, and its final-state part is the rest, which is negative where the hole is better screened. Satellites, multiplets and vibrations are left out.", "method": "Plane-wave PAW DFT in VASP 6.6.1, in r²SCAN, HSE06 and PBEsol, all on that one structure, with a cutoff of 450 eV, real-space projectors, Gaussian smearing of 0.05 eV, the Γ point, and the Coulomb kernel cut off across the vacuum. The PAW files are H, O, Zr_sv, Si_GW and Cl_GW. Each energy is the difference of two self-consistent total energies, with and without the hole (ΔSCF). The hole is spherical and has no spin, and the rest of the core is frozen. The runs have no spin. The electron leaves the slab. Our own classical correction turns the thin slab, with a hole in every cell, into a thick solid with one hole. It treats the hole as a charge in a layered dielectric (after Komsa and Pasquarello, Phys. Rev. Lett. 110, 095505, 2013), whose permittivity is the slab's own answer to a field in r²SCAN. With a hole the bands' fillings are held, with few or no empty bands, so VASP's warnings of too few bands and of their order are expected. The energy is minimised until a step gains under 3 meV, or for at most 16 steps (twice, if those still gain over 30), in PBEsol from the ground state's orbitals, and then in each other functional from the last one's. That aims at the state which grows out of the ground state, though where the hole pulls an empty level down, electrons can drift into it. Charges are Bader's, from critic2, and count the hole's own. They're only a rough guide to a shift, since a hole makes its atom's basin swell, and the border between two atoms of one element moves easily. So a species' gain of Bader electrons overstates what the hole draws from the slab, most of all where its atom is bonded to the surface. A bond here is a distance within about 0.4 Å of the sum of two covalent radii.", "scale": "The calculation gives only differences, so each functional is made to match one measured line of each element, which no shift depends on: Si 2p3/2 at 107.1 eV in SiH4 gas (our estimate from the 107.3 eV that Ozaki et al., 2016 give for Si 2p, which we take for the doublet's centre); Cl 2p3/2 at 207.39 eV in HCl gas (as given by Beach, 1985); Zr 3d5/2 at 178.8 eV from the Fermi level in zirconium (as given by the X-Ray Data Booklet), with HSE06 made to match r²SCAN on ZrCl4 gas instead; O 1s at 539.9 eV in H2O gas (as given by Ozaki et al., 2016). ", "known_errors": "Our lab check was on OH, water and small molecules on oxides, half of them on TiO₂. r²SCAN missed 14 measured shifts between two lines of one element in one sample by 0.30 eV on average, or 11% of their mean size (HSE06 by 0.31 eV and PBEsol by 0.29 eV), and by 1.1 at most, and had the right sign in 14 of the 14 of 0.2 eV or more. It missed 4 distances between lines of unlike elements by 0.34 eV on average, or 0.16% (HSE06 by 0.26 eV and PBEsol by 0.53 eV), and by 0.5 at most. That met our own marks. It had no case like this one, with such a species on this sort of substrate, so these values' errors may be larger. A transition metal's own line in a compound is less sure: r²SCAN missed 6 measured shifts of Ti, Cr, Fe and Co between gases by 0.45 eV on average, or 18% (HSE06 by 0.30 eV). The scale of Zr is set in a metallic crystal, and carries over to other materials less well. On such scales r²SCAN's binding energies of gases were off from measurements by -0.1 to +0.1 eV for Sn, -1.2 to -0.3 eV for Ti, -1.1 to -0.3 eV for Cr, +0.3 to +0.4 eV for Fe and +0.2 to +0.9 eV for Co (at most 0.3%), and no other element was tested. A distance between such a line and another element's has that error too, and shifts between like compounds should be surer. On the molecules by which we chose the PAW files, r²SCAN's shifts differed on average from those of all-electron PySCF, whose whole core relaxes, by 0.18 eV for Si (7%; 6 molecules; 0.11 eV in the final-state part alone), 0.09 eV for Cl (3%; 7 molecules; 0.03 eV in the final-state part alone), 0.05 eV for Zr (2%; 4 molecules; 0.05 eV in the final-state part alone) and 0.03 eV for O (2%; 8 molecules; 0.05 eV in the final-state part alone). In tests on a few insulators and semiconductors, a line moved by 0.03 eV on average and 0.16 at most with the holes twice as far apart, at the same coverage (21 holes, in PBEsol); by 0.03 eV on average and 0.10 at most with a thicker slab (9 holes, in PBEsol); by 0.01 eV on average and 0.08 at most with a finer k-mesh (15 holes, in PBEsol); by 0.03 eV on average and 0.13 at most with a cutoff of 600 eV and exact projectors (9 holes, in r²SCAN). Between our thin slabs of one compound, the distance of the substrate's own lines from each other varies by up to about 0.4 eV (0.7 in SrTiO₃). No shift of a surface species from a free molecule was checked against measurements, and such a one also has the error of the face's vacuum level. The lines are for this coverage, and include the field of the species in the other cells. In three PBEsol tests outside metals, a quarter of the coverage moved a line by 0.14 to 0.37 eV, or 14 to 27% of the species' change to the vacuum level. A line also depends on its structure: bonds 0.02 Å shorter moved one molecule's Hf 4f by 0.22 eV.", "substrate": {"about": "Its own lines are of a hole on one atom near the clean slab's middle, which is only 5 Å under its outermost atoms, moved by their initial-state shifts to the mean of that element's atoms there.", "binding_energy_eV": {"Zr 3d5/2": {"r²SCAN": 186.1, "HSE06": 186.12, "PBEsol": 185.78}, "O 1s": {"r²SCAN": 534.66, "HSE06": 534.63, "PBEsol": 534.83}}, "standard_deviation_of_those_atoms'_levels_in_r²SCAN_eV": {"Zr": 0.05, "O": 0.22}, "electronic_permittivity_in_the_slab's_middle_in_r²SCAN": 4.9, "change_of_the_vacuum_level_from_the_clean_face's_in_r²SCAN_eV": 1.03}, "lines": [{"line": "Si 2p3/2", "atom": "Si1", "which_is": "Si in SiH2Cl2, bonded to 2 H and 2 Cl, and to 2 O of the surface", "atoms_like_it_with_itself": 1, "bond_lengths_ang": {"H": [1.52, 1.58], "Cl": [2.14, 2.37], "surface O": [1.79, 1.8]}, "height_over_the_clean_face's_outermost_heavy_atom_ang": 0.8, "binding_energy_eV": {"r²SCAN": 106.27, "HSE06": 106.37, "PBEsol": 106.11}, "shifts": [{"from": "free SiH2Cl2's Si bonded to 2 H and 2 Cl", "eV": {"r²SCAN": -2.58, "HSE06": -2.52, "PBEsol": -2.63}, "initial-state_part_in_r²SCAN_eV": -0.84, "final-state_part_in_r²SCAN_eV": -1.74}], "in_r²SCAN": {"bader_charge_without_and_with_the_hole_e": [2.92, 2.33], "species'_gain_of_bader_electrons_with_the_hole": 0.41, "correction_for_the_hole's_images_already_included_eV": 2.55}}, {"line": "Cl 2p3/2", "atom": "Cl2", "which_is": "Cl in SiH2Cl2, bonded to Si, and to Zr of the surface", "atoms_like_it_with_itself": 1, "bond_lengths_ang": {"Si": [2.37], "surface Zr": [2.83]}, "hydrogen_bonds": ["accepted from O, 2.31 Å from the H"], "height_over_the_clean_face's_outermost_heavy_atom_ang": 1.1, "binding_energy_eV": {"r²SCAN": 203.1, "HSE06": 203.09, "PBEsol": 203.17}, "shifts": [{"from": "free SiH2Cl2's Cl bonded to Si", "eV": {"r²SCAN": -3.35, "HSE06": -3.35, "PBEsol": -3.28}, "initial-state_part_in_r²SCAN_eV": -1.51, "final-state_part_in_r²SCAN_eV": -1.84}], "in_r²SCAN": {"bader_charge_without_and_with_the_hole_e": [-0.74, -0.01], "species'_gain_of_bader_electrons_with_the_hole": 0.21, "correction_for_the_hole's_images_already_included_eV": 2.57}}, {"line": "Cl 2p3/2", "atom": "Cl3", "which_is": "Cl in SiH2Cl2, bonded to Si", "atoms_like_it_with_itself": 1, "bond_lengths_ang": {"Si": [2.14]}, "height_over_the_clean_face's_outermost_heavy_atom_ang": 2.8, "binding_energy_eV": {"r²SCAN": 202.92, "HSE06": 202.91, "PBEsol": 202.97}, "shifts": [{"from": "free SiH2Cl2's Cl bonded to Si", "eV": {"r²SCAN": -3.54, "HSE06": -3.53, "PBEsol": -3.48}, "initial-state_part_in_r²SCAN_eV": -2.11, "final-state_part_in_r²SCAN_eV": -1.43}], "in_r²SCAN": {"bader_charge_without_and_with_the_hole_e": [-0.77, 0.02], "species'_gain_of_bader_electrons_with_the_hole": 0.18, "correction_for_the_hole's_images_already_included_eV": 2.81}}, {"line": "Zr 3d5/2", "atom": "Zr4", "which_is": "surface Zr bonded to 6 O, and to Cl of the species", "atoms_like_it_with_itself": 1, "bond_lengths_ang": {"O": [2.04, 2.07, 2.08, 2.16, 2.23, 2.32], "species Cl": [2.83]}, "height_over_the_clean_face's_outermost_heavy_atom_ang": -1.5, "binding_energy_eV": {"r²SCAN": 186.23, "HSE06": 186.26, "PBEsol": 185.9}, "shifts": [{"from": "the substrate's own line", "eV": {"r²SCAN": 0.13, "HSE06": 0.13, "PBEsol": 0.12}, "initial-state_part_in_r²SCAN_eV": 0.07, "final-state_part_in_r²SCAN_eV": 0.06}], "in_r²SCAN": {"bader_charge_without_and_with_the_hole_e": [2.64, 2.69], "correction_for_the_hole's_images_already_included_eV": 2.26}}, {"line": "O 1s", "atom": "O5", "which_is": "surface O bonded to 3 Zr, and to Si of the species", "atoms_like_it_with_itself": 1, "bond_lengths_ang": {"Zr": [2.23, 2.26, 2.31], "species Si": [1.8]}, "height_over_the_clean_face's_outermost_heavy_atom_ang": -1.0, "binding_energy_eV": {"r²SCAN": 535.11, "HSE06": 535.13, "PBEsol": 535.24}, "shifts": [{"from": "the substrate's own line", "eV": {"r²SCAN": 0.44, "HSE06": 0.49, "PBEsol": 0.41}, "initial-state_part_in_r²SCAN_eV": 0.16, "final-state_part_in_r²SCAN_eV": 0.28}], "in_r²SCAN": {"bader_charge_without_and_with_the_hole_e": [-1.48, -0.9], "correction_for_the_hole's_images_already_included_eV": 2.36}}, {"line": "Zr 3d5/2", "atom": "Zr6", "which_is": "surface Zr bonded to 6 O and H", "atoms_like_it_with_itself": 1, "bond_lengths_ang": {"O": [2.03, 2.09, 2.16, 2.19, 2.2, 2.31], "H": [2.18]}, "height_over_the_clean_face's_outermost_heavy_atom_ang": -1.3, "binding_energy_eV": {"r²SCAN": 186.35, "HSE06": 186.41, "PBEsol": 186.0}, "shifts": [{"from": "the substrate's own line", "eV": {"r²SCAN": 0.25, "HSE06": 0.28, "PBEsol": 0.21}, "initial-state_part_in_r²SCAN_eV": 0.26, "final-state_part_in_r²SCAN_eV": -0.01}], "in_r²SCAN": {"bader_charge_without_and_with_the_hole_e": [2.64, 2.65], "correction_for_the_hole's_images_already_included_eV": 2.31}}, {"line": "O 1s", "atom": "O7", "which_is": "surface O bonded to H and Zr, and to Si of the species", "atoms_like_it_with_itself": 1, "bond_lengths_ang": {"H": [0.96], "Zr": [2.21], "species Si": [1.79]}, "height_over_the_clean_face's_outermost_heavy_atom_ang": 0.2, "binding_energy_eV": {"r²SCAN": 536.96, "HSE06": 536.94, "PBEsol": 536.95}, "shifts": [{"from": "the substrate's own line", "eV": {"r²SCAN": 2.3, "HSE06": 2.3, "PBEsol": 2.12}, "initial-state_part_in_r²SCAN_eV": 0.98, "final-state_part_in_r²SCAN_eV": 1.32}], "in_r²SCAN": {"bader_charge_without_and_with_the_hole_e": [-1.44, -0.89], "correction_for_the_hole's_images_already_included_eV": 2.48}}], "agreement_of_the_functionals": {"shifts_whose_sign_they_agree_on": 7, "shifts_whose_sign_they_disagree_on": 0, "their_mean_span": "0.08 eV, or 5% of the shifts' mean size"}, "clean_face's_top_atoms'_binding_energies_in_r²SCAN_eV": ["O bonded to H and 2 Zr, 0.0 Å deep: 535.68", "O bonded to H and 2 Zr, 0.3 Å deep: 536.22", "Zr bonded to 7 O, 1.2 Å deep: 186.55", "O bonded to 3 Zr, 1.2 Å deep: 534.07", "Zr bonded to 6 O, 1.7 Å deep: 185.88", "O bonded to 4 Zr, 2.6 Å deep: 534.58", "Zr bonded to 7 O, 2.0 Å deep: 186.24", "O bonded to 3 Zr, 1.8 Å deep: 534.34", "O bonded to 3 Zr, 2.8 Å deep: 534.17"], "structure": {"about": "In Å, with z along the outward normal. The atoms with lines are numbered, and the rest of the species and the slab's nearest atoms follow.", "cell_ang": [[11.97, 0.0, 0.0], [-4.981, 11.115, 0.0], [0.0, 0.0, 23.0]], "atoms": ["Si1 0.00 0.00 0.00", "Cl2 1.69 -1.62 0.34", "Cl3 -0.34 0.39 2.08", "Zr4 0.95 -2.27 -2.32", "O5 0.38 -0.19 -1.75", "Zr6 1.47 1.83 -2.04", "O7 -1.24 1.14 -0.59", "H 1.07 1.16 -0.01", "H -0.95 -1.18 -0.04", "H -1.81 1.54 0.07", "O 2.45 1.03 -3.62", "O 0.89 -2.66 -4.32", "O -0.33 -3.78 -1.71", "O 2.91 -1.64 -2.64", "O 2.86 3.40 -2.02", "H 2.93 0.19 -0.41", "O 2.17 -4.03 -1.98", "O 0.35 3.64 -1.66", "H -2.71 -2.35 -0.49", "O 3.17 0.78 -1.14", "O -0.31 1.82 -3.33", "Zr -1.67 0.25 -2.57", "O -1.16 -1.74 -3.10", "O -2.77 2.07 -2.68", "H 4.46 -1.73 -0.30", "O -3.25 -2.92 -1.06", "O -3.52 -0.32 -2.02", "Zr -1.46 3.65 -2.76", "Zr 4.09 -3.44 -2.49", "Zr 1.60 5.17 -2.42", "Zr 4.22 -0.06 -2.79", "Zr 0.65 -5.68 -2.02", "Zr -2.14 -3.74 -2.77"]}, "run_times": ["the ground state of a slab in VASP, in PBEsol and then r²SCAN and then HSE06, with its answer to a field (131 atoms): 3,140 s on 16 vCPUs (Intel Xeon).", "a core hole of a slab in VASP, in PBEsol and then r²SCAN and then HSE06, 7 runs (131 atoms): 1,625 to 3,133 s each on 16 vCPUs (AMD EPYC, Intel Xeon)."]}